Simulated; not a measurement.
{"formula": "Na3Tl3PdO8", "space_group": "R-3m", "property": "Bader charges", "method": {"name": "r²SCAN, with Bader's analysis of the density", "program": "our DFT code", "known_error": "In our tests on over 100 crystals, our DFT code's and VASP's mean charges of an element differed by 0.01 e in the median, and by about 0.3 e at most, in perchlorates, where our DFT code's match a calculation with all the electrons."}, "notes": ["Sites are numbered by element in the order of the structure's list, and are given only where an element's atoms differ by 0.05 e or more.", "A Bader charge is not an oxidation state: in a salt it's usually smaller, and in an alloy it also counts how the atoms share the space.", "Our own script averages the atoms' charges, and gives any maximum of the density on a bond between two like atoms of a non-metal or metalloid to those atoms.", "The values leave out spin–orbit coupling.", "The remaining notes are on the crystal's structure and ground state.", "In our tests on compounds of Rh, Ir, Pd, Pt or Au with oxygen or a halogen, the gap in r²SCAN was typically 30 to 50% narrower than HSE06's, which may itself be too wide."], "values": {"mean_charges_e": {"Na": 0.88, "Tl": 1.51, "Pd": 1.47, "O": -1.08}, "charges_of_unlike_sites_e": {"O1": -1.17, "O2": -1.05}, "mean_basin_volumes_Å3": {"Na": 8.2, "Tl": 16.6, "Pd": 11.0, "O": 14.8}}, "structure": {"cell": {"a": 6.623, "c": 16.331}, "sites": [["Na", "9d", 0.5, 0, 0.5], ["Tl", "9e", 0.5, 0, 0], ["Pd", "3a", 0, 0, 0], ["O", "6c", 0, 0, 0.2576], ["O", "18h", 0.147, 0.853, 0.0677]], "relaxed_in": "r²SCAN", "starting_structure": "a calculated one from the Alexandria database"}, "ground_state": {"method": "r²SCAN", "program": "our DFT code", "energy_above_hull_meV_per_atom": 0, "magnetic_order": "none"}, "run_times": {"this_property": ["Our DFT code, r²SCAN single point with Bader charges (15 atoms, 6×6×6 k-mesh): 21 s on 4 vCPUs (Intel Xeon)."]}}